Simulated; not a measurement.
{"formula": "Cs2PbO3", "space_group": "Cmcm", "property": "band gap under pressure", "method": {"name": "r²SCAN, from cells of slightly less and more volume with the shape and atoms relaxed, at 0 K", "program": "dft", "known_error": "In our tests of r²SCAN on nine mostly stiff crystals without moments, the gap's dE/d ln V was on average 1.0 eV from the measured one and its dE/dP 7 meV per GPa, though a soft crystal's error per GPa can be many times that."}, "notes": ["The slopes leave out spin–orbit coupling, which can change them.", "The remaining notes are on the crystal's structure and ground state.", "The gap in r²SCAN is typically 20 to 30% too narrow, by our tests."], "structure": {"cell": {"a": 11.381, "b": 7.843, "c": 6.087}, "sites": [["Cs", "8g", 0.1627, 0.1459, 0.25], ["Pb", "4c", 0, 0.5889, 0.25], ["O", "4c", 0, 0.849, 0.25], ["O", "8e", 0.3757, 0, 0]], "relaxed_in": "r²SCAN", "starting_structure": "a calculated one from the Materials Project"}, "values": {"gap_slope_with_pressure_meV_per_GPa": 66.5, "gap_slope_with_log_volume_eV": -2.78, "least_direct_gap_slope_with_log_volume_eV": -2.92, "hydrostatic_bulk_modulus_GPa": 41.8}, "ground_state": {"method": "r²SCAN", "program": "dft", "energy_above_hull_meV_per_atom": 0, "band_gap_eV": 2.05, "band_gap_with_spin_orbit_eV": 2.06, "magnetic_order": "none"}, "notes_on_the_results": {"notes": ["With 2% less and more volume (steps of 0.02 in ln V), and the shape and atoms relaxed, the pressure changes by +0.88 and −0.79 GPa, which is a bulk modulus of 41.8 GPa. Each 1% of volume changes a by 0.39%, b by 0.35% and c by 0.26%.", "The r²SCAN gap changes by +56 meV when squeezed and by −55 meV when stretched, so dE/d ln V is −2.78 eV and dE/dP is 66.5 meV per GPa.", "The least direct gap changes by +59 meV when squeezed and by −58 meV when stretched, so its dE/d ln V is −2.92 eV and its dE/dP is 69.8 meV per GPa."]}, "run_times": {"this_property": ["r²SCAN relaxation in a fixed cell, 6 runs (12 atoms, 144 k-points): from 7 s (1 step) to 23 s (4 steps) on 16 vCPUs (AMD EPYC), summing to 87 s.", "r²SCAN single point with band energies, 3 runs (12 atoms, 36 k-points, bands at 40 k-points): 19 to 20 s each on 4 vCPUs (Intel Xeon), summing to 59 s.", "Together these used 27 vCPU-minutes."]}}